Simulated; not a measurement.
{"formula": "PdZn", "space_group": "P4/mmm", "property": "surface energy and work function", "of": {"face": "(1 0 1)", "termination": "PdZn, with PdZn at 2.18 Å beneath it as cut"}, "method": {"name": "r²SCAN on a slab", "program": "dft", "known_error": "In our r²SCAN tests, work functions were 0.2 eV too low on average and up to 0.7 (37 faces of 16 crystals), and five elements' mean surface energies within 21% of measurement; compounds' are untested."}, "notes": ["The surface stress is rough: in our test on one face of a metal, it went from 0.8 to 1.9 N/m with the mesh and the thickness.", "The cut breaks 31.4 Pd–Zn (2.64 Å), 7.8 Pd–Pd (2.88 Å) and 7.8 Zn–Zn (2.88 Å) bonds per nm², for the two new faces together.", "The slab is bare and stoichiometric. A learned potential (PET-OMat) chose its cut and starting positions, from which r²SCAN relaxed it. A reconstruction may have been missed, and no other thickness was tried."], "caution": "The crystal's structure or ground state is in some doubt; see the notes after the results.", "values": {"surface_energy_J_per_m2": 1.34, "work_function_eV": 4.73, "tensile_surface_stress_averaged_over_directions_N_per_m": 2.3, "outer_atoms_move_out_from_slab_middle_A": {"Zn": 0.09, "Pd": -0.12}}, "structure": {"cell": {"a": 2.885, "c": 3.346}, "sites": [["Pd", "1a", 0, 0, 0], ["Zn", "1d", 0.5, 0.5, 0.5]], "relaxed_in": "r²SCAN", "starting_structure": "a measured one from the Crystallography Open Database", "slab": {"atoms": 14, "thickness_A": 15.3, "surface_cell": {"a": 2.88, "b": 4.42, "gamma": 90.0}}}, "ground_state": {"method": "r²SCAN", "program": "dft", "energy_above_hull_meV_per_atom": 0, "magnetic_order": "none"}, "notes_on_the_results": {"notes": ["The remaining notes are on the crystal's structure and ground state.", "Learned potentials relaxed some other structures of this formula and put them higher, and DFT didn't calculate them, so one may still be lower."]}, "run_times": {"this_property": ["The learned potential PET-OMat, first guess at the structure, which DFT may not use (2 atoms): 10 s on 4 vCPUs (AMD EPYC).", "The learned potential PET-OMat, screening and relaxations of candidate slabs, 3 runs (at most 112 atoms): from 19 s (1 face) to 49 s (12 faces) on 16 vCPUs, summing to 90 s.", "r²SCAN relaxation in a fixed cell, 6 runs (cell with vacuum): from 8 s (10 atoms, 169 k-points, 4 steps) to 22 s (20 atoms, 78 k-points, 4 steps) on 16 vCPUs (AMD EPYC), summing to 96 s.", "r²SCAN single point, 4 runs (cell with vacuum): from 13 s (14 atoms, 247 k-points) to 34 s (20 atoms, 190 k-points) on 16 vCPUs (AMD EPYC), summing to 1.7 min.", "r²SCAN single point, 7 runs: from 10 s (2 atoms, 7,220 k-points) to 39 s (10 atoms, 323 k-points, cell with vacuum) on 4 vCPUs (AMD EPYC), summing to 2.5 min.", "Together these used 87 vCPU-minutes.", "These runs were for 6 cuts of its faces together."]}}